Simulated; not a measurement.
{"formula": "ErCuS2", "space_group": "Pnma", "property": "point defect", "of": {"defect": "Er on Cu's site"}, "method": {"name": "r²SCAN supercell at one k-point, searched from several starting structures in PBEsol, corrected for its size, and set against HSE06's band edges, with the 4f electrons of Er held in the core, as many as Er³⁺ has", "program": "VASP 6.6.1, with our DFT code for the band edges and the permittivity, and pydefect 0.10.1 for the correction", "known_error": "This sort of defect wasn't checked systematically, but donors' levels deeper than 0.1 eV were 0.4 eV from measured ones on average, and anion vacancies' 0.6 eV; any level at which the 4f shell of Er gains or loses an electron is missing, and so is any charge that needs one; formation energies were 0.5 eV off for Schottky and Frenkel pairs, nearly all in halides, and a like calculation of neutral oxygen vacancies was 0.8 eV off."}, "notes": ["Charges from +2 to −4 were calculated, in a supercell of 64 atoms whose images lie 10.0 Å apart. There, at one mean-value k-point, away from Γ, VASP relaxed 29 defect structures with PBEsol, and then, with r²SCAN, the best at each charge that the defect held. A relaxation stops, often at its first step in the second functional, once it is predicted to gain under 4 meV more in the first or 8 meV in the second, and that gain is counted. One that runs out of steps may have up to 50 meV left. The size correction (after Kumagai and Oba) uses a static permittivity of 13.3 to 16.1 by axis.", "Aligned by the mean electrostatic potential, HSE06's valence-band top lies 0.63 eV below r²SCAN's, and its conduction-band bottom 0.10 eV above r²SCAN's, whose gap is 1.93 eV with the supercell's settings. The 4f electrons of Er are held in the core, so any band edge, level or trapping that they would bring is left out. Unless it is said below, a deep level stays put while those edges move, so its depth changes by that edge's shift.", "The remaining notes are on the crystal's structure and ground state.", "Er is calculated as trivalent, with its 4f electrons held in the core, so their moment and levels are left out. Its PAW file is pslibrary's, regenerated with an added f projector that was set by agreement with VASP.", "r²SCAN puts Cu's and Ag's filled d levels too high, so such a compound's gap is typically 0.6 to 1.1 eV too narrow, and can close."], "caution": "Some of these results are doubtful; see the notes after them.", "values": {"host_band_gap_eV": 2.66, "stable_charges": null, "transition_levels": [{"charges": "+2/+1", "above_valence_band_eV": null, "below_conduction_band_eV": null}, {"charges": "+1/0", "above_valence_band_eV": null, "below_conduction_band_eV": null}], "formation_energy_with_fermi_level_at_valence_band_top_eV": {"+2": 0.39, "+1": null, "0": 4.74, "-1": 7.42, "-2": 10.29, "-3": 13.57}, "formation_energy_with_fermi_level_in_mid_gap_eV": null, "growth_for_these_energies": {"favours_the_defect": "most", "chemical_potentials_from_elements_at_0_K_eV": {"Er": -4.76, "Cu": 0.0}, "in_equilibrium_with": ["elemental Cu", "solid Er₂S₃ (structure by analogy)"]}, "opposite_growth": {"chemical_potentials_from_elements_at_0_K_eV": {"Er": -5.57, "Cu": -0.27}, "in_equilibrium_with": ["solid CuS from the Materials Project"], "adds_to_formation_energy_eV": 0.54}, "unpaired_electrons_outside_4f_shells": {"+2": 0, "+1": 1, "0": null}}, "structure": {"cell": {"a": 13.278, "b": 3.911, "c": 6.214}, "sites": [["Er", "4c", 0.1341, 0.25, 0.0003], ["Cu", "4c", 0.4556, 0.25, 0.1215], ["S", "4c", 0.2956, 0.25, 0.2595], ["S", "4c", 0.4603, 0.25, 0.744]], "relaxed_in": "r²SCAN", "starting_structure": "a measured one from the Crystallography Open Database"}, "ground_state": {"method": "r²SCAN", "program": "our DFT code", "energy_above_hull_meV_per_atom": 0, "magnetic_order_without_4f_moments": "none"}, "notes_on_the_results": {"notes": ["The charges' crossing (+2/0) lies 2.18 eV above the valence-band top. No negative state was found to be stable in the gap (though the crossing (0/−1) lies only 0.02 eV inside the conduction band).", "At a charge of +2, it has 4 S at 2.49 to 2.60 Å and 2 Cu at 3.01 to 3.03 Å, where Cu had 4 S at 2.29 to 2.40 Å and 2 Cu at 2.74 Å, and lies 0.5 Å off the site. At a charge of 0, it has 4 S at 2.47 to 2.61 Å and 1 Cu at 2.98 Å, where Cu had 4 S at 2.29 to 2.40 Å and 2 Cu at 2.74 Å (of which 1 Cu is now 3.01 Å away), and lies 0.3 Å off the site. At a charge of +1 the defect has the localised electron. 30% of its orbital is on one Er, with 8% on one Cu and 7% on another Er nearby. The first Er's 4 bonds to S, of 2.49 to 2.60 Å, change by between −0.01 and +0.04 Å. The Er moves 0.21 Å relative to those neighbours.", "The following capture's numbers are only for information, and aren't settled, since the energy of one of its two charges isn't. At a charge of +1 the defect can capture a hole from the valence-band top, which frees 1.95 eV. The atoms then move, by 5.5 amu^½ Å in mass-weighted distance, and give 0.29 eV to phonons, so the emission peaks at 1.66 eV. Of that relaxation, 0.13 eV is the correction for the cell's size, mostly for the ions' polarisation beyond it. The motion and its forces are only those within the cell. By the forces that set off that motion, the phonons' mean energy is 28 meV, and so the Huang–Rhys factor is 10. That makes the band 0.21 eV wide at half its height in the cold, and 0.30 eV at 300 K. The two states' parabolas cross 2.4 eV up, which is the classical barrier to capture without light. Any error in HSE06's gap passes into these energies.", "The spin isn't settled, since with two unpaired electrons the charge of 0 lies only about 0.10 eV higher than with none.", "At a charge of +1 the electron is loosely trapped. In our tests such ones came out up to 1.1 eV deeper than in HSE06, so that charge's energy and levels aren't settled. That charge may be the lowest in mid-gap, so the energy there isn't settled.", "These numbers aren't settled, and are only for information. The charges that came out stable are +2, +1 and 0. With the Fermi level at the valence-band top, the formation energy came out at 2.34 eV at a charge of +1 and 17.21 eV at −4. A localised carrier's energy is from an orbital of the distorted cell without it, and moves with its band edge from r²SCAN to HSE06. Counted from the valence-band top, the runs put the level (+2/+1) at 1.95 eV and the level (+1/0) at 2.40 eV. In mid-gap the formation energy came out at 3.04 eV.", "At a charge of −3, where it isn't stable, the last carriers may be the band's own, which only so small a cell holds near the defect. Each charge's spin was chosen at a k-point that splits degenerate levels, and in PBEsol unless another came close there, so a higher one may be the true one. Only the nearest neighbours are listed, so longer bonds may be left out. HSE06 often makes so wide a gap too narrow, by a few tenths of an eV or, in the widest, by over 2 eV, so levels may lie further from one edge or both than is given, and one just inside the true gap may be missed. The edges' error also passes into the formation energies of charged states, and of those with a shallow or localised carrier."]}, "run_times": {"this_property": ["Our DFT code, r²SCAN single point (16 atoms, 30 k-points): 10 s on 4 vCPUs (AMD EPYC).", "Our DFT code, HSE06 single point with band energies (16 atoms, 30 k-points, bands at 4 k-points): 2.3 min on 16 vCPUs (AMD EPYC).", "Our DFT code, r²SCAN single point with band energies (16 atoms, 64 k-points, bands at 4 k-points): 19 s on 4 vCPUs (AMD EPYC).", "Our DFT code, r²SCAN DFPT Γ-point phonons, permittivity and Born charges with their ground state (16 atoms, 48 k-points, 384-point k-mesh for the field's response in a reduced basis): 8.5 min on 16 vCPUs (AMD EPYC).", "pydefect, finite-size charge corrections, 37 runs: 1 to 7 s each on 4 vCPUs, summing to 88 s.", "Its runs, timed or not, include those on the perfect crystal, and any on an element, but not those behind its hull of competing phases."]}}